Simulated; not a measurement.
{"formula": "Na3AmBr6", "space_group": "R3", "property": "band gap", "method": {"name": "HSE06, without phonons or spin–orbit coupling", "program": "our DFT code", "known_error": "We have no test on such magnets, and in our tests on four magnetic dioxides of actinides HSE06 missed the measured gap by 0.3 eV on average."}, "notes": ["The least direct gap is taken within one spin.", "With americium this gap may depend on the code: in our one test, of its diiodide, VASP's was 0.4 eV narrower than our DFT code's.", "HSE06 with spin–orbit coupling isn't set up here for magnets.", "Spin–orbit coupling, which is left out, splits a partly filled f shell, and may change this gap markedly.", "Coordinates of k are in the reciprocal axes of the conventional cell.", "The remaining notes are on the crystal's structure and ground state.", "Nearly all the compounds of Am from which the hull is built are copies of like elements' compounds, so a missing competing phase is likelier than usual.", "A partly filled 5f shell has several states in r²SCAN, and a calculation can end in one that is up to 0.1 eV per atom above the lowest, with another gap and another ranking of the magnetic orders. In our tests against measurement, r²SCAN bound trivalent americium too weakly, by about 0.8 eV for each Am atom, and tetravalent by 0.4. So it can make americium divalent where it really isn't.", "The ground state's moments on americium are the spins alone, without the orbital moments that spin–orbit coupling brings. In trivalent americium, the usual kind, the orbital moment cancels the spin, so americium may really have no moment.", "r²SCAN puts the filled 5f levels of americium too high and the empty ones too low, so the real gap may be much wider than r²SCAN's, as it was by 1.5 to 2 eV in our tests of three dioxides.", "The ground state's two gaps alone don't show whether spin–orbit coupling has inverted the bands.", "r²SCAN+rVV10 can choose the wrong magnetic order, or give one to a crystal that really has none."], "caution": "The crystal's structure or ground state is in some doubt; see the notes after the results.", "structure": {"cell": {"a": 7.292, "c": 19.988}, "sites": [["Na", "3a", 0, 0, 0], ["Na", "3a", 0, 0, 0.1936], ["Na", "3a", 0, 0, 0.494], ["Am", "3a", 0, 0, 0.6869], ["Br", "9b", 0.0274, 0.3451, 0.7628], ["Br", "9b", 0.0256, 0.6641, 0.2625]], "relaxed_in": "r²SCAN+rVV10", "starting_structure": "a guess, made by putting other elements into another crystal's structure, with its cell estimated from like compounds, by learned potentials and a fit to DFT's volumes"}, "values": {"band_gap_eV": 2.54, "gap_type": "indirect", "valence_top_at": "Γ", "conduction_bottom_at": "zone-boundary point k = (0, 0.5, 1)", "least_direct_gap_eV": 2.59, "least_direct_gap_at": "Γ", "band_gap_with_spin_orbit_eV": null}, "ground_state": {"method": "r²SCAN+rVV10", "program": "our DFT code", "energy_above_hull_meV_per_atom": 26, "band_gap_eV": 0.57, "band_gap_with_spin_orbit_eV": 0.37, "magnetic_order": "ferromagnetic", "kind_of_order_is_decided_in_this_method": false}, "notes_on_the_results": {"notes": ["Both edges belong to the majority spin.", "The remaining notes are on the crystal's structure and ground state.", "The magnetic order is undecided, since the lowest states are too close to rank with confidence. The spins lie 7.2 Å or more apart and hardly couple, so they would be paramagnetic at all but the lowest temperatures.", "A distortion to a lower symmetry strains the crystal by up to 1.4% and shifts atoms by up to 0.05 Å, which is averaged out in the structure that is given."]}, "run_times": {"this_property": ["Our DFT code, HSE06 single point with band energies, 2 runs (10 atoms, 3×3×3 k-mesh, bands at 9 k-points, spin-polarised): 4.8 to 5.1 min each on 16 vCPUs (Intel Xeon).", "Our DFT code, PBEsol+U single point, 2 runs (10 atoms, 12 k-points, spin-polarised): 16 to 39 s each on 4 vCPUs (Intel Xeon).", "Our DFT code, PBEsol+U search for the lowest filling of the orbitals (10 atoms, 12 k-points, spin-polarised, light settings): 37 s on 4 vCPUs (Intel Xeon).", "Together these used 2.7 vCPU-hours."]}}